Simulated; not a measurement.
{"formula": "Sr2RhO3", "space_group": "Immm", "property": "altermagnetism and spin splitting", "method": {"name": "r²SCAN", "program": "dft", "known_error": "Its classing of a given order agreed with a second analysis for all 137 antiferromagnets in our tests, so it is as sure as the calculated order and structure."}, "notes": ["These values belong to the calculated collinear order, which may well not be the real one, and another order would have others.", "The remaining notes are on the crystal's structure and ground state.", "r²SCAN can choose the wrong magnetic order, or give one to a crystal that really has none."], "caution": "The crystal's structure or ground state is in some doubt; see the notes after the results.", "structure": {"cell": {"a": 3.61, "b": 3.837, "c": 12.987}, "sites": [["Sr", "4i", 0, 0, 0.3511], ["Rh", "2a", 0, 0, 0], ["O", "2d", 0.5, 0, 0.5], ["O", "4i", 0, 0, 0.1609]], "relaxed_in": "r²SCAN", "starting_structure": "a calculated one from the Alexandria database"}, "values": {"is_altermagnet": false, "largest_spin_moment_within_a_sphere_μB": 0.44}, "ground_state": {"method": "r²SCAN", "program": "dft", "energy_above_hull_meV_per_atom": 14, "magnetic_order": "antiferromagnetic"}, "notes_on_the_results": {"notes": ["In the calculated order, spins are parallel out to 3.61 Å, and opposed in half of the Rh–Rh pairs at 3.84 Å and in half at 5.27 Å. The real crystal's pattern can be another.", "It isn't an altermagnet, since a translation takes one spin's atoms to the other's, which makes the two spins' bands the same at every k-point. None of the orders that were searched is one.", "The remaining notes are on the crystal's structure and ground state.", "In its magnetic order, a distortion shifts atoms by up to 0.02 Å, which is averaged out in the structure that is given.", "Without a U, the gap in r²SCAN of a compound with moments on an open d shell can be several times too narrow.", "The ground state leaves out spin–orbit coupling, which is strong on Rh, and can change or remove the moments, and with them the order and any gap."]}}